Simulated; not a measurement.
{"formula": "Rb2Na3I5", "space_group": "C2/m", "property": "relaxed structure and formation energy", "method": {"name": "r²SCAN+rVV10", "program": "our DFT code"}, "notes": ["A learned potential took the relaxation's first steps, and DFT finished it. No distortion of lower symmetry was looked for, except any that an order of spins or orbitals brings, so the crystal may be unstable against one.", "The values with spin–orbit coupling rest on a further run, with no atom moved. All the others leave it out. In our tests on six compounds, our DFT code and VASP differed by 0.01 eV per atom on average in the coupling's effect on the formation energy.", "The hull is built from a list of measured and predicted phases of these elements, in the same method. Most of those were relaxed by a learned potential and then loosely by DFT, which in a few left the potential's cell as it was.", "A label such as Na1 counts that element's sites, in the structure's order.", "The formation energy is relative to bcc Rb, bcc Na and solid I₂.", "Our list of phases has no other structure of this formula, so none was compared.", "The gap of a halide in r²SCAN+rVV10 is typically 25 to 35% too narrow, by our tests.", "With spin–orbit coupling a gap in r²SCAN+rVV10 is usually too narrow, so it needn't be nearer the real one than the gap without."], "values": {"formation_energy_eV_per_atom": -1.545, "energy_above_hull_meV_per_atom": 22, "cohesive_energy_eV_per_atom": 2.78, "band_gap_eV": 4.12, "gap_is_direct": true, "least_direct_gap_eV": 4.12, "density_g_per_cm3": 3.67, "volume_Å3_per_atom": 39.56, "magnetic_order": "none", "formation_energy_with_spin_orbit_eV_per_atom": -1.531, "band_gap_with_spin_orbit_eV": 3.87, "least_direct_gap_with_spin_orbit_eV": 3.87, "dimensions_of_bonding": 3, "is_polar": false, "nearest_neighbours_Å": {"Na–I": 3.06, "Rb–I": 3.64}, "neighbours": {"Rb": "7 I at 3.64 to 3.74 Å", "Na1": "6 I at 3.25 Å [NaI₆ octahedron, angles 87 to 93°]", "Na2": "5 I (3 at 3.06, 1 at 3.19 and 1 at 3.30 Å) [distorted NaI₅ trigonal bipyramid]", "I1": "2 Na at 3.06 Å (180° apart) and 4 Rb at 3.69 Å", "I2": "4 Na (2 at 3.06, 1 at 3.25 and 1 at 3.30 Å) and 2 Rb at 3.74 Å", "I3": "3 Na (1 at 3.19 and 2 at 3.25 Å) and 3 Rb (1 at 3.64 and 2 at 3.71 Å)"}, "lowest_mixture_of_other_formulas": [{"formula": "NaI", "space_group": "Fm-3m", "share_of_atoms": 0.6, "formation_energy_eV_per_atom": -1.472, "structure_is_from": "the Materials Project"}, {"formula": "RbI", "space_group": "Fm-3m", "share_of_atoms": 0.4, "formation_energy_eV_per_atom": -1.71, "structure_is_from": "the Materials Project"}], "energy_above_that_mixture_meV_per_atom": 22}, "structure": {"cell": {"a": 16.89, "b": 4.74, "c": 12.089, "beta": 125.18}, "sites": [["Rb", "4i", 0.1711, 0, 0.767], ["Na", "2a", 0, 0, 0], ["Na", "4i", 0.3862, 0, 0.6256], ["I", "2d", 0, 0.5, 0.5], ["I", "4i", 0.1942, 0, 0.3079], ["I", "4i", 0.4116, 0, 0.0832]], "relaxed_in": "r²SCAN+rVV10", "before_relaxation": {"source": "a calculated one from the Alexandria database", "space_group": "C2/m", "cell": {"a": 17.187, "b": 4.918, "c": 12.211, "beta": 124.74}, "sites": [["Rb", "4i", 0.1715, 0, 0.7672], ["Na", "2a", 0, 0, 0], ["Na", "4i", 0.3851, 0, 0.6269], ["I", "2d", 0, 0.5, 0.5], ["I", "4i", 0.1931, 0, 0.3086], ["I", "4i", 0.413, 0, 0.0849]]}}, "notes_on_the_results": {"notes": ["Through its 6 I, Na1 shares edges with 6 Na, and corners with 2 Na (Na–I–Na 178°). Through its 5 I, Na2 shares edges with 4 Na, and corners with 4 Na (Na–I–Na 102 to 180°). That count leaves out Rb.", "The relaxed crystal is itself among the listed phases, one from Alexandria.", "No moments survive from a start with parallel spins.", "The band gap is direct, at Γ."], "on_the_method": {"known_error": "On compounds with a large volume per atom in our tests, it missed measured formation enthalpies by 0.06 eV per atom and volumes by 1.7% on average. Its competing phases and elements may have used any of our builds. Put on one zero, their energies agreed within 0.13 meV per atom in nine of ten, but about one magnetic run in fifty ended in another state."}}, "run_times": {"relaxation_and_ground_state": ["The learned potential PET-MAD, first guess at the structure, which DFT may not use (10 atoms): 9 s on 4 vCPUs (AMD EPYC).", "Our DFT code, r²SCAN+rVV10 single point, 2 runs (10 atoms, 24 k-points): 11 s and 21 s (spin-polarised) on 4 vCPUs (Intel Xeon).", "Our DFT code, r²SCAN+rVV10 relaxation, 2 runs (10 atoms): 4 s (24 k-points, 5 steps) and 21 s (108 k-points, 2 steps) on 16 vCPUs.", "Our DFT code, r²SCAN+rVV10 single point with band energies (10 atoms, 24 k-points, bands at 63 k-points): 4 s on 16 vCPUs (AMD EPYC).", "Our DFT code, r²SCAN+rVV10 single point with band energies (10 atoms, 24 k-points, bands at 5 k-points): 21 s on 4 vCPUs (Intel Xeon).", "Our DFT code, r²SCAN+rVV10+SOC single point with band energies, 2 runs (10 atoms, 24 k-points): 5 s (bands at 11 k-points) and 12 s (with a search for the band edges over many further k-points) on 16 vCPUs.", "Together these used 16 vCPU-minutes."]}}